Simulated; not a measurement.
{"formula": "Tl2YScTe4", "space_group": "P2/m", "property": "effective masses", "method": {"name": "r²SCAN+rVV10 without spin–orbit coupling or phonons, as the bare bands' conductivity masses, averaged over each edge's carriers at 300 K", "program": "The DFT code and BoltzTraP2 26.3.1", "known_error": "Without spin–orbit coupling, masses in compounds of Tl, Pb, Bi, Po or At can be far off, and in our tests on two lead chalcogenides were about four times the measured ones or more."}, "notes": ["A carrier's mass is the harmonic mean over directions.", "The distance to the next band is the least at one k-point, among the states within 0.1 eV of the edge.", "Spin–orbit coupling on its heavy atoms can change the masses markedly.", "Coordinates of k are in the reciprocal axes of the conventional cell.", "The remaining notes are on the crystal's structure and ground state.", "The ground state's two gaps alone don't show whether spin–orbit coupling has inverted the bands.", "With spin–orbit coupling a gap in r²SCAN+rVV10 is usually too narrow, unless the bands are inverted, so it needn't be nearer the real one than the gap without."], "caution": "Some of these results are doubtful; see the notes after them.", "structure": {"cell": {"a": 7.493, "b": 4.321, "c": 8.44, "beta": 107.15}, "sites": [["Tl", "1a", 0, 0, 0], ["Tl", "1e", 0.5, 0.5, 0], ["Y", "1f", 0, 0.5, 0.5], ["Sc", "1g", 0.5, 0, 0.5], ["Te", "2m", 0.248, 0, 0.7129], ["Te", "2n", 0.2744, 0.5, 0.2927]], "relaxed_in": "r²SCAN+rVV10", "starting_structure": "a calculated one from the Alexandria database"}, "values": {"electron_mass_mₑ": 0.87, "electron_masses_by_direction_mₑ": {"along a": 0.54, "along b": 0.64, "normal to the ab plane": 24}, "electron_density_of_states_mass_mₑ": 1.8, "effective_density_of_conduction_states_at_300_K_per_cm3": 6.2e+19, "conduction_bottom_at": "zone-boundary point k = (0.5, 0.5, 0)", "distance_to_the_next_conduction_band_eV": 0.11, "hole_mass_mₑ": 0.21, "hole_masses_by_direction_mₑ": {"normal to the ab plane": 0.14, "along a": 0.27, "along b": 0.27}, "hole_density_of_states_mass_mₑ": 0.21, "effective_density_of_valence_states_at_300_K_per_cm3": 2.4e+18, "valence_top_at": "zone-boundary point k = (0, 0, 0.5)", "distance_to_the_next_valence_band_eV": 0.93}, "ground_state": {"method": "r²SCAN+rVV10", "program": "dft", "energy_above_hull_meV_per_atom": 8, "magnetic_order": "none"}, "notes_on_the_results": {"notes": ["HSE06 puts the conduction bottom near k = (0.5, 0.5, −0.17), so the electrons' masses may differ from these.", "Spin–orbit coupling may invert these bands, which would make these masses false.", "The remaining notes are on the crystal's structure and ground state.", "In r²SCAN+rVV10, a gap as narrow as this crystal's is often half the real one, or less."]}, "run_times": {"this_property": ["r²SCAN+rVV10 single point with band energies, 6 runs (8 atoms, 96 k-points): from 6 s (bands at 63 k-points) to 28 s (bands at 320 k-points) on 16 vCPUs, summing to 71 s.", "r²SCAN+rVV10 single point with band energies (8 atoms, 96 k-points, bands at 1 k-point): 10 s on 4 vCPUs (Intel Xeon).", "BoltzTraP2, band interpolation and Boltzmann transport (8 atoms, 3 bands, 655 irreducible k-points): 24 s on 4 vCPUs (AMD EPYC).", "Together these used 21 vCPU-minutes."]}}